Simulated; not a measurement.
{"series": "on several surfaces: first NH₂ is adsorbed alone; and in this step it breaks at its N–H bond", "what_changes": "the surface", "about": "These values are gathered from the members' own records, and the series may have further members that aren't given here. A pair of members is compared in the methods that have both. The methods disagree on it if two put it in opposite orders, each by more than any stated margin, and it's otherwise too close to tell if one is within that margin. Signs are counted likewise. A percentage is null where the mean size is within the margin. Agreement between methods doesn't show that they're right.", "quantities": [{"quantity": "the barrier from the lowest earlier minimum on the surface to the saddle, in eV", "methods_and_checks": [{"for": ["bare Al(111)", "bare Cu(111)", "bare Ir(111)", "bare Mo(110)", "bare Pt(111)", "bare Ru(0001)", "bare Ta(110)", "bare W(110)"], "about": "Plane-wave PAW DFT on slabs in the DFT code, with no zero-point terms. A learned potential proposed the structures, r²SCAN+rVV10 converged them, and any other method is a single point on those. This sort of step hasn't been checked against measurements. Where 17 of our saddles' energies from the gas were set against experiments, mostly for small molecules on silicon and metals, r²SCAN+rVV10 was off by 0.38 eV on average (70% of their mean size), and too low in 16. On the same structures the error was 0.30 eV (55%) in rev-vdW-DF2, 0.28 eV (51%) in RPBE. RPBE has no dispersion term, so can put a state that dispersion binds, as it does a large adsorbed molecule, far too high. The methods' agreement is therefore also counted without it."}, {"for": ["bare Rh(111)"], "about": "Plane-wave PAW DFT on slabs in the DFT code, with no zero-point terms. A learned potential proposed the structures, r²SCAN+rVV10 converged them, and any other method is a single point on those. This sort of step hasn't been checked against measurements. Where 17 of our saddles' energies from the gas were set against experiments, mostly for small molecules on silicon and metals, r²SCAN+rVV10 was off by 0.38 eV on average (70% of their mean size), and too low in 16. On the same structures the error was 0.30 eV (55%) in rev-vdW-DF2, 0.28 eV (51%) in RPBE. The methods' agreement is therefore also counted without them."}], "members": [{"member": "bare Al(111)", "r²SCAN+rVV10": 1.23, "rev-vdW-DF2": 1.19, "RPBE": 1.3}, {"member": "bare Cu(111)", "r²SCAN+rVV10": 1.42, "rev-vdW-DF2": 1.43, "RPBE": 1.57}, {"member": "bare Ir(111)", "r²SCAN+rVV10": 1.09, "rev-vdW-DF2": 1.1, "RPBE": 1.19}, {"member": "bare Mo(110)", "r²SCAN+rVV10": 0.51, "rev-vdW-DF2": 0.52, "RPBE": 0.63}, {"member": "bare Pt(111)", "note": "Its own record lists a doubt.", "r²SCAN+rVV10": 1.19, "rev-vdW-DF2": 1.22, "RPBE": 1.34}, {"member": "bare Rh(111)", "note": "Its own record lists a doubt.", "r²SCAN+rVV10": 0.96, "rev-vdW-DF2": 0.94, "RPBE": 1.05}, {"member": "bare Ru(0001)", "r²SCAN+rVV10": 0.68, "rev-vdW-DF2": 0.67, "RPBE": 0.78}, {"member": "bare Ta(110)", "r²SCAN+rVV10": 0.15, "rev-vdW-DF2": 0.19, "RPBE": 0.21}, {"member": "bare W(110)", "r²SCAN+rVV10": 0.52, "rev-vdW-DF2": 0.59, "RPBE": 0.67}], "agreement": {"margin": 0.03, "rev-vdW-DF2 against r²SCAN+rVV10": {"on_each_member's_sign": {"agree": 9, "disagree": 0}, "on_each_pair's_order": {"agree": 34, "disagree": 0, "too_close_to_tell": 2}, "mean_difference": 0.0111, "mean_absolute_difference_as_percent_of_the_mean_size": 3.1, "mean_absolute_difference_in_changes_between_members_as_percent_of_their_mean_size": 7.8}, "RPBE against r²SCAN+rVV10": {"on_each_member's_sign": {"agree": 9, "disagree": 0}, "on_each_pair's_order": {"agree": 34, "disagree": 1, "too_close_to_tell": 1}, "mean_difference": 0.11, "mean_absolute_difference_as_percent_of_the_mean_size": 12.8, "mean_absolute_difference_in_changes_between_members_as_percent_of_their_mean_size": 8.2}}}, {"quantity": "the largest rise on the whole way from the reactants to the products, any desorption included, in eV", "methods_and_checks": [{"for": ["bare Al(111)", "bare Cu(111)", "bare Ir(111)", "bare Mo(110)", "bare Pt(111)", "bare Ru(0001)", "bare Ta(110)", "bare W(110)"], "about": "Plane-wave PAW DFT on slabs in the DFT code, with no zero-point terms. A learned potential proposed the structures, r²SCAN+rVV10 converged them, and any other method is a single point on those. This sort of step hasn't been checked against measurements. Where 17 of our saddles' energies from the gas were set against experiments, mostly for small molecules on silicon and metals, r²SCAN+rVV10 was off by 0.38 eV on average (70% of their mean size), and too low in 16. On the same structures the error was 0.30 eV (55%) in rev-vdW-DF2, 0.28 eV (51%) in RPBE. RPBE has no dispersion term, so can put a state that dispersion binds, as it does a large adsorbed molecule, far too high. The methods' agreement is therefore also counted without it."}, {"for": ["bare Rh(111)"], "about": "Plane-wave PAW DFT on slabs in the DFT code, with no zero-point terms. A learned potential proposed the structures, r²SCAN+rVV10 converged them, and any other method is a single point on those. This sort of step hasn't been checked against measurements. Where 17 of our saddles' energies from the gas were set against experiments, mostly for small molecules on silicon and metals, r²SCAN+rVV10 was off by 0.38 eV on average (70% of their mean size), and too low in 16. On the same structures the error was 0.30 eV (55%) in rev-vdW-DF2, 0.28 eV (51%) in RPBE. The methods' agreement is therefore also counted without them."}], "members": [{"member": "bare Al(111)", "r²SCAN+rVV10": 1.23, "rev-vdW-DF2": 1.19, "RPBE": 1.3}, {"member": "bare Cu(111)", "r²SCAN+rVV10": 1.42, "rev-vdW-DF2": 1.43, "RPBE": 1.57}, {"member": "bare Ir(111)", "r²SCAN+rVV10": 1.09, "rev-vdW-DF2": 1.1, "RPBE": 1.19}, {"member": "bare Mo(110)", "r²SCAN+rVV10": 0.51, "rev-vdW-DF2": 0.52, "RPBE": 0.63}, {"member": "bare Pt(111)", "note": "Its own record lists a doubt.", "r²SCAN+rVV10": 1.19, "rev-vdW-DF2": 1.22, "RPBE": 1.34}, {"member": "bare Rh(111)", "note": "Its own record lists a doubt.", "r²SCAN+rVV10": 0.96, "rev-vdW-DF2": 0.94, "RPBE": 1.05}, {"member": "bare Ru(0001)", "r²SCAN+rVV10": 0.68, "rev-vdW-DF2": 0.67, "RPBE": 0.78}, {"member": "bare Ta(110)", "r²SCAN+rVV10": 0.15, "rev-vdW-DF2": 0.19, "RPBE": 0.21}, {"member": "bare W(110)", "r²SCAN+rVV10": 0.52, "rev-vdW-DF2": 0.59, "RPBE": 0.67}], "agreement": {"margin": 0.03, "rev-vdW-DF2 against r²SCAN+rVV10": {"on_each_member's_sign": {"agree": 9, "disagree": 0}, "on_each_pair's_order": {"agree": 34, "disagree": 0, "too_close_to_tell": 2}, "mean_difference": 0.0111, "mean_absolute_difference_as_percent_of_the_mean_size": 3.1, "mean_absolute_difference_in_changes_between_members_as_percent_of_their_mean_size": 7.8}, "RPBE against r²SCAN+rVV10": {"on_each_member's_sign": {"agree": 9, "disagree": 0}, "on_each_pair's_order": {"agree": 34, "disagree": 1, "too_close_to_tell": 1}, "mean_difference": 0.11, "mean_absolute_difference_as_percent_of_the_mean_size": 12.8, "mean_absolute_difference_in_changes_between_members_as_percent_of_their_mean_size": 8.2}}}, {"quantity": "the reaction energy, in eV", "methods_and_checks": [{"for": ["bare Al(111)", "bare Cu(111)", "bare Ir(111)", "bare Mo(110)", "bare Pt(111)", "bare Ru(0001)", "bare Ta(110)", "bare W(110)"], "about": "Plane-wave PAW DFT on slabs in the DFT code, with no zero-point terms. A learned potential proposed the structures, r²SCAN+rVV10 converged them, and any other method is a single point on those. This sort of step hasn't been checked against measurements. Where 17 of our saddles' energies from the gas were set against experiments, mostly for small molecules on silicon and metals, r²SCAN+rVV10 was off by 0.38 eV on average (70% of their mean size), and too low in 16. On the same structures the error was 0.30 eV (55%) in rev-vdW-DF2, 0.28 eV (51%) in RPBE. RPBE has no dispersion term, so can put a state that dispersion binds, as it does a large adsorbed molecule, far too high. The methods' agreement is therefore also counted without it."}, {"for": ["bare Rh(111)"], "about": "Plane-wave PAW DFT on slabs in the DFT code, with no zero-point terms. A learned potential proposed the structures, r²SCAN+rVV10 converged them, and any other method is a single point on those. This sort of step hasn't been checked against measurements. Where 17 of our saddles' energies from the gas were set against experiments, mostly for small molecules on silicon and metals, r²SCAN+rVV10 was off by 0.38 eV on average (70% of their mean size), and too low in 16. On the same structures the error was 0.30 eV (55%) in rev-vdW-DF2, 0.28 eV (51%) in RPBE. The methods' agreement is therefore also counted without them."}], "members": [{"member": "bare Al(111)", "r²SCAN+rVV10": -0.32, "rev-vdW-DF2": -0.3, "RPBE": -0.13}, {"member": "bare Cu(111)", "r²SCAN+rVV10": 0.3, "rev-vdW-DF2": 0.42, "RPBE": 0.53}, {"member": "bare Ir(111)", "r²SCAN+rVV10": -0.19, "rev-vdW-DF2": -0.14, "RPBE": -0.07}, {"member": "bare Mo(110)", "r²SCAN+rVV10": -1.05, "rev-vdW-DF2": -0.93, "RPBE": -0.81}, {"member": "bare Pt(111)", "note": "Its own record lists a doubt.", "r²SCAN+rVV10": -0.09, "rev-vdW-DF2": 0.0, "RPBE": 0.1}, {"member": "bare Rh(111)", "note": "Its own record lists a doubt.", "r²SCAN+rVV10": -0.22, "rev-vdW-DF2": -0.19, "RPBE": -0.09}, {"member": "bare Ru(0001)", "r²SCAN+rVV10": -0.7, "rev-vdW-DF2": -0.62, "RPBE": -0.5}, {"member": "bare Ta(110)", "r²SCAN+rVV10": -1.88, "rev-vdW-DF2": -1.69, "RPBE": -1.68}, {"member": "bare W(110)", "r²SCAN+rVV10": -1.14, "rev-vdW-DF2": -0.95, "RPBE": -0.85}], "agreement": {"margin": 0.03, "rev-vdW-DF2 against r²SCAN+rVV10": {"on_each_member's_sign": {"agree": 8, "disagree": 0, "too_close_to_tell": 1}, "on_each_pair's_order": {"agree": 34, "disagree": 0, "too_close_to_tell": 2}, "mean_difference": 0.0989, "mean_absolute_difference_as_percent_of_the_mean_size": 15.1, "mean_absolute_difference_in_changes_between_members_as_percent_of_their_mean_size": 9.5}, "RPBE against r²SCAN+rVV10": {"on_each_member's_sign": {"agree": 8, "disagree": 1}, "on_each_pair's_order": {"agree": 35, "disagree": 0, "too_close_to_tell": 1}, "mean_difference": 0.199, "mean_absolute_difference_as_percent_of_the_mean_size": 30.4, "mean_absolute_difference_in_changes_between_members_as_percent_of_their_mean_size": 7.8}}}]}